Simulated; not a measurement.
{"formula": "Ni14CuZn", "space_group": "Amm2", "property": "electric field gradients and quadrupole couplings", "method": {"name": "r²SCAN", "program": "our DFT code", "known_error": "In our tests on 74 crystals, none a known magnet or with a U, 83 quadrupole couplings lay typically 10% from the measured ones, but small ones can be far off, and in four salts with nearly degenerate d orbitals Fe's Mössbauer splittings were mostly 1.6 to 3 times too large."}, "notes": ["The gradients are for atoms at rest. Vzz is the tensor's principal value of largest size. A coupling is the size of eQVzz/h, for the isotope's tabulated quadrupole moment Q (Stone, IAEA, INDC(NDS)-0833, 2021). A site's number counts its element's sites in the structure's order.", "The gradients are those of the magnetic state, whose order, uneven filling of the orbitals or slight distortion can give a site a gradient or an asymmetry that the structure's symmetry forbids. Where it makes a site's atoms differ, the largest is given. An NQR line leaves out the hyperfine field of that order, which would split it.", "The remaining notes are on the crystal's structure and ground state.", "r²SCAN can give a metal moments that are too large, or that the real one lacks, and can choose the wrong order."], "caution": "Some of these results are doubtful; see the notes after them.", "structure": {"cell": {"a": 8.105, "b": 4.933, "c": 8.565}, "sites": [["Ni", "2a", 0, 0, 0], ["Ni", "2a", 0, 0, 0.5001], ["Ni", "4c", 0.2489, 0, 0.1652], ["Ni", "4c", 0.2495, 0, 0.6656], ["Ni", "4d", 0, 0.2502, 0.2491], ["Ni", "4e", 0.5, 0.249, 0.5823], ["Ni", "8f", 0.2467, 0.2497, 0.9166], ["Cu", "2b", 0.5, 0, 0.8331], ["Zn", "2b", 0.5, 0, 0.3327]], "relaxed_in": "r²SCAN", "starting_structure": "a calculated one from the Alexandria database"}, "values": {"sites": {"Ni1": {"Vzz_1e21_V_per_m2": 1.36, "asymmetry": 0.53, "isotope": "61Ni", "quadrupole_coupling_size_MHz": 5.34, "highest_NQR_line_MHz": 2.79}, "Ni2": {"Vzz_1e21_V_per_m2": -0.63, "asymmetry": 0.96, "isotope": "61Ni", "quadrupole_coupling_size_MHz": 2.47, "highest_NQR_line_MHz": 1.41}, "Ni3": {"Vzz_1e21_V_per_m2": -0.65, "asymmetry": 0.35, "isotope": "61Ni", "quadrupole_coupling_size_MHz": 2.55, "highest_NQR_line_MHz": 1.3}, "Ni4": {"Vzz_1e21_V_per_m2": -1.03, "asymmetry": 0.56, "isotope": "61Ni", "quadrupole_coupling_size_MHz": 4.04, "highest_NQR_line_MHz": 2.12}, "Ni5": {"Vzz_1e21_V_per_m2": -1.01, "asymmetry": 0.25, "isotope": "61Ni", "quadrupole_coupling_size_MHz": 3.97, "highest_NQR_line_MHz": 2.0}, "Ni6": {"Vzz_1e21_V_per_m2": -2.45, "asymmetry": 0.38, "isotope": "61Ni", "quadrupole_coupling_size_MHz": 9.58, "highest_NQR_line_MHz": 4.91}, "Ni7": {"Vzz_1e21_V_per_m2": -1.78, "asymmetry": 0.69, "isotope": "61Ni", "quadrupole_coupling_size_MHz": 6.95, "highest_NQR_line_MHz": 3.74}, "Cu": {"Vzz_1e21_V_per_m2": 1.92, "asymmetry": 0.42, "Vzz_axis": "along b (towards a neighbouring Zn)", "isotope": "63Cu", "quadrupole_coupling_size_MHz": 10.2, "highest_NQR_line_MHz": 5.25}, "Zn": {"Vzz_1e21_V_per_m2": 1.1, "asymmetry": 0.32, "isotope": "67Zn", "quadrupole_coupling_size_MHz": 3.23, "highest_NQR_line_MHz": 0.951}}}, "ground_state": {"method": "r²SCAN", "program": "our DFT code", "energy_above_hull_meV_per_atom": 33, "magnetic_order": "ferromagnetic"}, "notes_on_the_results": {"notes": ["By Löwdin's projections, Cu's d orbitals hold 9.77 electrons, and dxy + dx²−y² − (dxz + dyz)/2 − dz² is −0.01, with z along the axis of Vzz. These counts move charge from anions to cations, so they compare only between sites with like neighbours, and to about 0.03 electron. A positive imbalance makes Vzz more positive, but uneven p orbitals, which aren't counted, often outweigh it.", "The gradient at Ni1, Ni2, Ni3, Ni4, Ni5, Ni6 and Ni7 is less sure than the known error says. In our repeats of gradients over 0.3 × 10²¹ V/m² that passed our other checks, our DFT code's and VASP's sizes differed by over a quarter at 17 of 48 sites of Ni and 12 of 44 of Ir, against 4% of all others.", "At Ni1, Ni2, Ni3, Ni4, Ni5, Ni6, Ni7 and Zn, a coarser mesh of k-points may change the gradient by up to a quarter, or by 0.04 × 10²¹ V/m² where it is small.", "Where the asymmetry is near 1, Vzz's sign and axis say little."]}, "run_times": {"this_property": ["Our DFT code, r²SCAN single point with electric field gradients, 2 runs (16 atoms, spin-polarised): 6.0 min (480 k-points) and 11 min (1,080 k-points) on 16 vCPUs (Intel Xeon).", "Our DFT code, r²SCAN single point (16 atoms, 1,296 k-points, spin-polarised): 6.3 min on 16 vCPUs (AMD EPYC).", "Together these used 6.2 vCPU-hours."]}}